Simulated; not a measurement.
{"formula": "Bi2MnIrO8", "space_group": "Cmmm", "property": "altermagnetism and spin splitting", "method": {"name": "r²SCAN+U (U = 1.7 eV on Mn)", "program": "dft", "known_error": "Its classing of a given order agreed with a second analysis for all 137 antiferromagnets in our tests, so it is as sure as the calculated order and structure."}, "notes": ["These values belong to the calculated collinear order, which may well not be the real one, and another order would have others.", "The values leave out spin–orbit coupling.", "The remaining notes are on the crystal's structure and ground state.", "The magnetic orders were compared without spin–orbit coupling, which is strong on Ir, and can change which is lowest.", "r²SCAN+U can choose the wrong magnetic order, or give one to a crystal that really has none."], "caution": "The crystal's structure or ground state is in some doubt; see the notes after the results.", "values": {"is_altermagnet": false, "largest_spin_moment_within_a_sphere_μB": 3.52}, "structure": {"cell": {"a": 6.65, "b": 6.78, "c": 6.763}, "sites": [["Bi", "4k", 0, 0, 0.2477], ["Mn", "2b", 0.5, 0, 0], ["Ir", "2c", 0.5, 0, 0.5], ["O", "4g", 0.2095, 0, 0], ["O", "4h", 0.2137, 0, 0.5], ["O", "8n", 0, 0.3222, 0.2624]], "relaxed_in": "r²SCAN+U (U = 1.7 eV on Mn)", "starting_structure": "a calculated one from the Alexandria database"}, "ground_state": {"method": "r²SCAN+U", "program": "dft", "energy_above_hull_meV_per_atom": 124, "magnetic_order": "antiferromagnetic", "kind_of_order_is_decided_in_this_method": false}, "notes_on_the_results": {"notes": ["In the calculated order, spins are opposed in half of the Ir–Mn pairs at 3.38 Å and in all of the Ir–Ir pairs at 4.75 Å. The real crystal's pattern can be another.", "It isn't an altermagnet, since a translation takes one spin's atoms to the other's, which makes the two spins' bands the same at every k-point. None of the orders that were searched is one.", "The remaining notes are on the crystal's structure and ground state.", "The crystal comes out as a metal with its U, which suits insulators: a U favours moments, and an order of charges or orbitals that would open a gap can be missed."]}}